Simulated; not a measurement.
{"property": "capture of carriers at a defect's level", "host": "wurtzite GaN", "formula": "GaN", "space_group": "P6_3mc", "defect": "Li on a site of Ga", "symbol": "Li_Ga", "level": "(0/-1)", "series": ["Capture at the levels of Li_Ga in wurtzite GaN", "Capture at the (0/-1) level of Li_Ga in wurtzite GaN, alone and with a neighbouring defect", "Capture at the (0/-1) level of defects on a site of Ga in wurtzite GaN", "Capture at the (0/-1) level of Li on a cation's site, in several hosts"], "method": "Every value is calculated by DFT, and not measured, in our plane-wave PAW DFT code. Each is under its method's name: the screened hybrid HSE06; DD-r²SCAN, which is r²SCAN with a share of 1/ε∞ = 0.184 of unscreened exact exchange; the middle-range hybrid HISS; or plain r²SCAN, whose gap is too narrow. The cell has 156 sites, on r²SCAN's lattice, with one mean-value k-point and smooth cutoffs centred on 480 eV (HSE06 and HISS) and 510 eV (DD-r²SCAN and r²SCAN). Each charge's start came from a search of many sites, shapes and spins in r²SCAN and HSE06, on an earlier build. HSE06 relaxed those starts. To find two states that a downhill path joins, one charge's structure is then given the other charge and relaxed. Each method relaxed both states at those spins, and followed each along the line through the minima, with closed shells kept unpolarised. Lower electronic states were searched for at both minima's structures, and not at the other points. The points take a looser SCF tolerance than the default, which moved a test's energy by under 0.2 meV. Where the carrier leaves its orbital on the defect, the difference of the two curves is extended as a straight line. Levels have Kumagai and Oba's correction (Phys. Rev. B 89, 195205), and count from that method's own band edges. The ions beyond the cell are added, as a second vibration that a point charge displaces, to the relaxation energies, Huang–Rhys factors, light, barriers and cross-sections. Cross-sections follow Alkauskas, Yan and Van de Walle (Phys. Rev. B 90, 075202), on each method's anharmonic curves. All take HSE06's electron–phonon coupling with the bands within 26 meV of the edge, uncorrected for the cell's charge, and a point charge's Sommerfeld factor at HSE06's harmonic mean mass. That analysis is by our own code. There is no spin–orbit coupling, dispersion term, vibrational entropy or narrowing of the gap by vibrations.", "lab_check": {"result": "This kind missed most of the marks that were set before it was compared with measurements. Only its levels passed. The figures are HSE06's, mostly for Si, Ge and GaN, and no gate oxide or silicon nitride was checked.", "levels": "Passed in HSE06 and DD-r²SCAN, and missed in the other two. 55 of 57 were found, and missed by 0.13 eV on average (10% of the gap), and by up to 0.67. DD-r²SCAN's missed by 0.13, HISS's by 0.18 and r²SCAN's by 0.28. Differences within a host missed by 0.14 eV, which is 90% of their mean size, though those over 0.2 eV had the right sign in 93% of pairs. The only three in oxides (Ga₂O₃ and ZnO) were all about 0.4 eV too shallow (34 to 71% of their depth). HSE06's gaps of GaN and AlN are 8% too narrow, and the other hybrids' 5 to 16% too wide. Oxides' gaps may be further off.", "relaxation_energies": "Missed. 20 were too large by 0.17 eV on average (53% of the measured mean), as an offset and not a factor, and the other hybrids' were larger still. In GaN about 0.07 eV of that comes from how the measured ones are defined. Changes within a host were good to 28%, and those over 0.1 eV had the right sign in 96% of pairs. Ten phonon energies were 37% too low, largely as they leave out the ions beyond the cell.", "light": "Missed. All 16 energies were too low, by 0.45 eV on average (17%; DD-r²SCAN's missed by 12% and HISS's by 11%) and by up to 1.3 in ZnO, though changes over 0.2 eV within a host all had the right sign. Ten widths in GaN were within 11% on average, but their order was unreliable.", "cross_sections": "Missed badly. 30 of 44 got a value. The 16 that release under three times their relaxation energy were off by a median factor of 10, and by up to 10⁵. The other 14 were off by a median factor of about 6,000, and by up to 10¹⁰ or more, nearly all too low, as were all 7 at attractive centres.", "barriers": "Missed. The cross-sections' own had a value for only 11, which missed by 0.02 eV on average, or as much as their size. Of the 16 classical barriers on the curves, 8 were under 0.1 eV, and the rest were 0.12 to 2.3 eV. So a high barrier or a small cross-section here doesn't show that the real capture is slow."}, "known_error": "A random sample, of 69 levels of 25 defects, was repeated in HSE06 in a cell about twice as large, at one k-point. In gaps over 2 eV the levels moved by 0.3% of the gap on average, the relaxation energies by 1.5% of their mean and the barriers by 5% of theirs. In narrower gaps those were 1.3%, 7% and 27%, the last mostly in a few cases. Cross-sections typically moved under twofold, but at worst by over 10⁵ (in Ge). By the later, fuller set of those repeats, about one in nine distances between the minima, and one in seven Huang–Rhys factors, moved by 10% or more. Searching 26 crossings in all coordinates changed their barriers by about 20% of their mean, and lowered 5 by over 0.1 eV. In a small cell, VASP's HSE06 repeated 172 sums of the two relaxation energies to 0.3% of their mean in the wider gaps, and to 0.5% in the narrower. In one more it ended in another electronic state, and was 55% higher. A barrier that rests on an extended curve is rough. Searching 61 defects again, with three times the random moves, found a lower state at 7 of their 183 stable charges (4%).", "definitions": "Q is the mass-weighted distance along the straight line from the higher charge's minimum (x = 0) to the lower's (x = 1). A charge's relaxation energy is its energy at the other's structure above its own minimum. Its phonon energy is from the cell's curvature along Q about that minimum, and its Huang–Rhys factor counts the phonons in its relaxation. A barrier on the curves is the least classical energy at which the two states meet, with the carrier at its band's edge. Tunnelling or a crossing off the line can make a real activation energy far lower, and a repulsive centre's field adds to it. Marcus's is (released − λ)²/4λ, for the mean relaxation energy λ, where the two are within twofold. A capture is inverted if it releases more than the final charge's relaxation energy. Light's energies are vertical ones, between the level and that band's edge. They're given where they lie in the gap and both charges keep the carrier on the defect, and don't show that it glows. A width is at half height, for a Gaussian. It takes one vibration along the line for all those in the cell, and so is narrower than they would give wherever soft and stiff ones both take part. A cross-section is for direct capture by many phonons alone, into one final structure, and is the coefficient over √(3kT/m), with the density-of-states mass. It leaves out capture through excited or hydrogen-like states, other vibrations, Auger capture and light, so a real one can be far larger. The carrier is taken to be in its band, though many oxides trap holes by themselves. A host's atom between the sites, with an empty site beside it, has sometimes just swung aside by about 1 Å, with its bonds whole. A small v is a vacancy.", "notes_with_values_in_HSE06_unless_they_name_another_method": ["Some of these results are doubtful; see the notes after them."], "band_gap_eV": {"HSE06": 3.21, "DD-r²SCAN": 3.69, "HISS": 4.06, "r²SCAN": 2.36}, "level_above_valence_band_eV": {"HSE06": 0.6, "DD-r²SCAN": 0.88, "HISS": 0.99, "r²SCAN": 0.27}, "distance_between_the_minima_u½Å": {"HSE06": 1.74, "DD-r²SCAN": 1.81, "HISS": 1.92, "r²SCAN": 0.89}, "longest_move_of_an_atom_Å": {"HSE06": 0.16, "DD-r²SCAN": 0.17, "HISS": 0.19, "r²SCAN": 0.11}, "part_of_each_relaxation_energy_from_ions_beyond_the_cell_eV": 0.14, "states": [{"charge": 0, "net_spin_μB": 2, "structure_in_HSE06": "One Li lies on a 4-fold site of Ga, with 4 N at 1.91 to 2.33 Å.", "relaxation_is_a_rough_one_from_an_extended_curve_in": "HSE06, DD-r²SCAN and r²SCAN", "relaxation_energy_eV": {"HSE06": 0.48, "DD-r²SCAN": 0.57, "HISS": 0.75, "r²SCAN": 0.22}, "phonon_energy_meV": {"HSE06": 34, "DD-r²SCAN": 35, "HISS": 37, "r²SCAN": 25}, "Huang_Rhys_factor": {"HSE06": 12.0, "DD-r²SCAN": 14.0, "HISS": 18.0, "r²SCAN": 4.6}}, {"charge": -1, "net_spin_μB": 1, "structure_in_HSE06": "One Li lies on a 4-fold site of Ga, with 4 N at 1.96 to 2.45 Å.", "relaxation_energy_eV": {"HSE06": 0.65, "DD-r²SCAN": 0.74, "HISS": 0.87, "r²SCAN": 0.25}, "phonon_energy_meV": {"HSE06": 42, "DD-r²SCAN": 42, "HISS": 43, "r²SCAN": 39}, "Huang_Rhys_factor": {"HSE06": 14.0, "DD-r²SCAN": 16.0, "HISS": 18.0, "r²SCAN": 4.4}}], "electron_capture": {"reaction": "Li_Ga(0) + e⁻ → Li_Ga(-1)", "centre": "neutral", "energy_released_eV": {"HSE06": 2.62, "DD-r²SCAN": 2.81, "HISS": 3.06, "r²SCAN": 2.1}, "barrier_rests_on_an_extended_curve_in": "HSE06, DD-r²SCAN, HISS and r²SCAN", "barrier_on_the_curves_eV": {"HSE06": "1.4 to 2.3, by where the extension begins", "r²SCAN": "over 2.5"}, "Marcus's_barrier_eV": {"HSE06": 1.86, "DD-r²SCAN": 1.78, "HISS": 1.55, "r²SCAN": "over 2.5"}, "emitted_light_eV": {"HSE06": 1.96, "DD-r²SCAN": 2.07, "HISS": 2.19, "r²SCAN": 1.85}, "its_width_at_0_K_eV": {"DD-r²SCAN": 0.42, "HISS": 0.48, "r²SCAN": 0.3}, "absorbed_light_that_frees_the_carrier_eV": {"HISS": 3.82}, "doubts_on_the_cross_section": "The coupling along the line is very weak, as it is where symmetry forbids it, so other vibrations, or a band just past the edge, may carry the capture. The coupling was taken at a minimum beyond the stretch over which the curves follow one orbital, so it may be another orbital's.", "direct_multiphonon_cross_section_at_300_K_cm²": {"DD-r²SCAN": "under 1e-24", "HISS": "under 1e-24", "r²SCAN": "under 1e-24"}, "in_HSE06": {"coupling_eV_per_u½Å": 0.0009, "coupling_taken_at": "Li_Ga(0)", "Sommerfeld_factor_at_300_K": 1.0}}, "hole_capture": {"reaction": "Li_Ga(-1) + h⁺ → Li_Ga(0)", "centre": "attractive", "energy_released_eV": {"HSE06": 0.6, "DD-r²SCAN": 0.88, "HISS": 0.99, "r²SCAN": 0.27}, "barrier_rests_on_an_extended_curve_in": "HSE06, DD-r²SCAN, HISS and r²SCAN", "barrier_on_the_curves_eV": {"HSE06": 0.01, "DD-r²SCAN": 0.06, "HISS": 0.03, "r²SCAN": 0.0}, "Marcus's_barrier_eV": {"HSE06": 0.0, "DD-r²SCAN": 0.02, "HISS": 0.01, "r²SCAN": 0.0}, "emitted_light_eV": {"HISS": 0.24}, "absorbed_light_that_frees_the_carrier_eV": {"HSE06": 1.25, "DD-r²SCAN": 1.62, "HISS": 1.87, "r²SCAN": 0.52}, "doubts_on_the_cross_section": "The coupling was taken at a minimum beyond the stretch over which the curves follow one orbital, so it may be another orbital's. A value over 3.2e-14 cm² passes what s-wave scattering allows at 300 K, so it only shows that the capture is very fast.", "direct_multiphonon_cross_section_at_300_K_cm²": {"HSE06": 6.5e-13, "DD-r²SCAN": 2.4e-13, "HISS": 4.6e-13, "r²SCAN": 2.6e-13}, "its_range_among_the_hybrids_in_decades": 0.4, "in_HSE06": {"coupling_eV_per_u½Å": 0.074, "coupling_taken_at": "Li_Ga(0)", "Sommerfeld_factor_at_300_K": 12.0, "coefficient_at_300_K_cm³_per_s": 6.6e-06, "cross_section_cm²": {"150 K": 1.3e-12, "450 K": 4.3e-13}, "its_activation_energy_near_300_K_eV": -0.03}}, "agreement_between_methods": {"the_level_lies": {"in the gap's lower half": "HSE06, DD-r²SCAN, HISS and r²SCAN"}, "the_lower_barrier_on_the_curves_is": {"the hole's": "DD-r²SCAN, HISS and r²SCAN"}, "the_electron's_capture_is": {"inverted": "HSE06, DD-r²SCAN, HISS and r²SCAN"}, "the_hole's_capture_is": {"inverted": "HSE06, DD-r²SCAN, HISS and r²SCAN"}, "range_of_λ_among_the_hybrids_as_percent_of_its_mean": 37}, "atoms_in_HSE06": {"orbital_that_takes_the_carrier": "By Löwdin's projections at x = 0.5 and one k-point, which can make like atoms differ, it has 53% on N3 (mostly p), 6% on N2 (mostly p), 6% on N6 (mostly p) and 5% on N5 (mostly p), and 7% on the half of the atoms that is furthest from the defect.", "bonds_and_near_distances_that_change_most_Å_from_0_to_-1": ["N3–Li1 2.252 → 1.960", "N4–Li1 2.327 → 2.450", "Ga3–N3 1.944 → 1.882", "Ga2–N3 1.944 → 1.882", "Ga1–N3 1.959 → 1.903", "N1–Li1 1.912 → 1.961"], "columns": "atom | place at x = 0, in Å from the defect's middle | move to x = 1, in Å | moments at x = 0 and 1, in μB | Bader charges likewise", "nearest_atoms": ["Li1 | 0.00 0.00 0.00 | -0.11 -0.06 -0.10 | 0.04 0.01 | 0.88 0.87", "N1 | -0.13 1.84 -0.50 | 0.02 0.01 -0.01 | 0.05 0.02 | -1.74 -1.74", "N2 | 1.53 -1.03 -0.50 | 0.02 0.01 -0.01 | 0.05 0.02 | -1.74 -1.74", "N3 | -1.89 -1.09 -0.57 | 0.12 0.07 0.06 | 0.68 0.02 | -1.31 -1.74", "N4 | -0.11 -0.06 2.32 | 0.00 0.00 0.02 | 0.69 0.70 | -1.30 -1.28", "Ga1 | -1.70 -0.98 -2.51 | -0.01 0.00 0.11 | 0.02 0.00 | 1.69 1.68", "Ga2 | -1.69 -2.88 0.16 | -0.02 0.09 -0.04 | 0.02 0.00 | 1.69 1.69", "Ga3 | -3.34 -0.02 0.16 | 0.06 -0.06 -0.04 | 0.02 0.00 | 1.69 1.69", "N5 | -3.30 -3.74 -0.50 | -0.01 -0.02 0.01 | 0.04 0.00 | -1.67 -1.69", "N6 | -4.89 -0.98 -0.50 | -0.02 0.00 0.01 | 0.05 0.00 | -1.67 -1.69"]}, "curves_in_HSE06": {"columns": "x | Q in u½Å | the cell's energy in eV above its own minimum, of Li_Ga(0) | of Li_Ga(-1). Brackets mark a point that the curve leaves out, as one charge's electrons are changing their state there or before it, and a dash one that wasn't obtained.", "points": ["-2.50 | -4.34 | 2.583 | –", "-1.82 | -3.16 | 1.392 | –", "-1.19 | -2.07 | 0.600 | –", "-0.60 | -1.04 | 0.152 | (0.739)", "0.00 | 0.00 | 0.000 | (0.509)", "0.25 | 0.43 | 0.025 | 0.315", "0.50 | 0.87 | 0.094 | 0.147", "0.75 | 1.30 | 0.193 | 0.038", "1.00 | 1.74 | (0.297) | 0.000", "1.48 | 2.57 | (0.534) | 0.160", "1.92 | 3.34 | – | 0.629", "2.34 | 4.06 | – | 1.435", "2.74 | 4.76 | – | 2.645"]}, "host_crystal": {"primitive_cell_Å": ["3.1839 0.0000 0.0000", "-1.5920 2.7574 0.0000", "0.0000 0.0000 5.1846"], "supercell_matrix": [[3, -1, 1], [-2, -3, 2], [1, -2, -2]], "nearest_image_Å": 12.6, "means_over_directions_in_r²SCAN": {"optical_permittivity": 5.43, "static_permittivity": 9.95, "mean_longitudinal_optical_phonon_meV": 91}, "masses_of_one_band_and_valley_in_HSE06": {"electron": {"density_of_states": 0.2, "harmonic_mean": 0.2}, "hole": {"density_of_states": 1.4, "harmonic_mean": 0.51}}}, "notes_on_the_results": {"notes_with_values_in_HSE06_unless_they_name_another_method": ["In HSE06 the range of the electron's barrier includes an extension from a point at which two orbitals seem to mix, which tends to be too high.", "In HSE06 the carrier changes its orbital on the defect between the minima. The curves keep to one orbital, so barriers beyond that change are less sure."]}, "run_times": ["HSE06 relaxation and search for lower electronic states in our DFT code, 3 runs (156 atoms): 21 to 26 s each on one H200.", "HSE06 in our DFT code: both charges' relaxations, the points of both curves, and the searches for lower electronic states (156 atoms): 184 s on one H200.", "HSE06 relaxation of the perfect supercell, and band edges in the primitive cell, in our DFT code (156 atoms): 19 s on one H200.", "HSE06 electron–phonon couplings with the band edges in our DFT code (156 atoms): 136 s on one H200.", "DD-r²SCAN in our DFT code: both charges' relaxations, the points of both curves, and the searches for lower electronic states (156 atoms): 224 s on one H200.", "DD-r²SCAN relaxation of the perfect supercell, and band edges in the primitive cell, in our DFT code (156 atoms): 17 s on one H200.", "HISS in our DFT code: both charges' relaxations, the points of both curves, and the searches for lower electronic states (156 atoms): 265 s on one H200.", "HISS relaxation of the perfect supercell, and band edges in the primitive cell, in our DFT code (156 atoms): 28 s on one H200.", "r²SCAN in our DFT code: both charges' relaxations, the points of both curves, and the searches for lower electronic states (156 atoms): 816 s on 32 vCPUs (AMD EPYC).", "r²SCAN relaxation of the perfect supercell, and band edges in the primitive cell, in our DFT code (156 atoms): 12 s on one H200."]}